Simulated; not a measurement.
{"formula": "SrAl2O(BO3)2", "space_group": "R-3c", "property": "Seebeck coefficient against doping and temperature", "of": {"carriers": "electrons"}, "method": {"name": "Boltzmann equation at a constant relaxation time, on r²SCAN's bands with spin–orbit coupling", "program": "The DFT code and BoltzTraP2 26.3.1", "known_error": "In our only tests with gaps over 1 eV in r²SCAN, on three oxides and TiCoSb, whose gaps reach 2.2 eV, it fell short of all 14 measured coefficients, typically by a third. Our checks add no k-points between the lines that a note describes, so a value can occasionally be off by several times what they show, above all where many bands cross near an edge, as in a supercell."}, "notes": ["Each mass is that of one parabolic band with as many electrons and the same conductivity or Seebeck coefficient.", "The values without an axis are for grains of all orientations side by side.", "While one sign of carrier conducts, the coefficient depends on how the relaxation time changes with energy, and not on its length. The second set of values has scattering in proportion to the density of states, which in doped crystals missed measurements by more, nearly always falling short, and sometimes had the wrong sign.", "The highest power factor is sought among the dopings of 10¹⁷ to 10²¹ per cm³ that give the coefficient the carriers' own sign, and leave the Fermi level within 0.5 eV of the gap.", "Doping only moves the Fermi level in the static crystal's bands, which is crude at 10²¹ per cm³. Phonon drag and polarons are left out, and whether the crystal can be so doped or so heated isn't calculated.", "The remaining notes are on the crystal's structure and ground state.", "The gap in r²SCAN is typically 20 to 30% too narrow, by our tests."], "caution": "Some of these results are doubtful; see the notes after them.", "values": {"net_doping_per_cm3": [1e+18, 1e+19, 1e+20, 1e+21], "seebeck_coefficient_microvolt_per_K": {"300 K": [-414, -222, -73, null], "600 K": [-503, -307, -130, null], "900 K": [-556, -358, -172, null]}, "seebeck_coefficient_with_scattering_by_density_of_states_microvolt_per_K": {"300 K": [-370, -182, -49, null], "600 K": [-458, -263, -95, null], "900 K": [-509, -312, -132, null]}, "seebeck_coefficient_by_axis_microvolt_per_K": {"a": {"300 K": [-414, -222, -73, null], "600 K": [-504, -308, -131, null], "900 K": [-557, -360, -174, null]}, "c": {"300 K": [-414, -223, -73, null], "600 K": [-502, -306, -128, null], "900 K": [-553, -356, -169, null]}}, "conductivity_over_relaxation_time_1e18_per_ohm_m_s": {"300 K": [0.052, 0.52, 5.0, null], "600 K": [0.051, 0.51, 4.9, null], "900 K": [0.049, 0.49, 4.8, null]}, "conductivity_over_relaxation_time_by_axis_1e18_per_ohm_m_s": {"a": {"300 K": [0.05, 0.49, 4.8, null], "600 K": [0.049, 0.49, 4.8, null], "900 K": [0.048, 0.48, 4.7, null]}, "c": {"300 K": [0.056, 0.56, 5.4, null], "600 K": [0.055, 0.54, 5.3, null], "900 K": [0.053, 0.53, 5.1, null]}}, "fermi_level_above_the_conduction_band_bottom_eV": {"300 K": [-0.06, 0.01, 0.14, null], "600 K": [-0.17, -0.05, 0.12, null], "900 K": [-0.31, -0.12, 0.1, null]}, "conductivity_mass_in_electron_masses": {"300 K": [0.55, 0.55, 0.56, null], "600 K": [0.56, 0.56, 0.57, null], "900 K": [0.57, 0.57, 0.58, null]}, "seebeck_mass_in_electron_masses": {"300 K": [0.54, 0.54, 0.54, null], "600 K": [0.54, 0.54, 0.54, null], "900 K": [0.54, 0.54, 0.54, null]}, "highest_power_factor_over_relaxation_time_1e10_W_per_m_K2_s": {"300 K": 3.1, "600 K": 8.4, "900 K": 15}, "doping_at_that_power_factor_per_cm3": {"300 K": 4e+19, "600 K": 9e+19, "900 K": 2e+20}, "seebeck_coefficient_at_that_power_factor_microvolt_per_K": {"300 K": -130, "600 K": -138, "900 K": -138}, "gap_of_these_bands_eV": 5.3}, "structure": {"cell": {"a": 4.915, "c": 47.997}, "sites": [["Sr", "6b", 0, 0, 0], ["Al", "12c", 0, 0, 0.215], ["B", "12c", 0, 0, 0.1327], ["O", "6a", 0, 0, 0.25], ["O", "36f", 0.0293, 0.4229, 0.0327]], "relaxed_in": "r²SCAN", "starting_structure": "a measured one from the Crystallography Open Database"}, "ground_state": {"method": "r²SCAN", "program": "dft", "energy_above_hull_meV_per_atom": 22, "magnetic_order": "none"}, "notes_on_the_results": {"notes": ["The bands have a gap of 5.30 eV, against a gap of 5.31 eV without spin–orbit coupling.", "The sums count the calculated bands' states within 1.2 eV of the band edges, with BoltzTraP2's limit on the Fermi function's argument (fd._FD_XMAX) set to 60. For the second set, our script finds the mean squared velocity at each energy in bins of 0.005 meV, on up to eight randomly shifted k-meshes.", "BoltzTraP2 interpolated the bands from 287 k-points that symmetry leaves distinct, and misses further points near the edges by about 1 meV. The crystal's lattice planes lie up to 16.0 Å apart, so each k-point near a band edge was put on a line of 16 across the zone, at right angles to those planes. As a check, the sums were repeated with lines of half as many, and with a Fourier series that is smoother from one line to the next, each time with other random shifts. That changes the given tables of Seebeck coefficients and conductivities by 2% or less, with a coefficient's size taken as at least 86 μV/K and at most 500.", "A null Seebeck coefficient at one doping is where the Fermi level would lie over 0.5 eV beyond the gap, which wasn't calculated."]}, "run_times": {"this_property": ["r²SCAN+SOC single point with band energies, 5 runs (24 atoms, 49 k-points): from 10 s (bands at 3 k-points) to 3.9 min (bands at 221 k-points) on 16 vCPUs, summing to 5.4 min.", "BoltzTraP2, band interpolation and Boltzmann transport, 3 runs (24 atoms, 14 bands): from 25 s (159 irreducible k-points) to 28 s (287 irreducible k-points) on 4 vCPUs (AMD EPYC), summing to 78 s.", "Together these used 92 vCPU-minutes."]}}